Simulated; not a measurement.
{"formula": "La3InO6", "space_group": "Cmc2_1", "property": "point defect", "of": {"defect": "interstitial In"}, "method": {"name": "r²SCAN supercell at one k-point, searched from several starting structures in PBEsol, corrected for its size, and set against HSE06's band edges", "program": "VASP 6.6.1, with our DFT code for the band edges and the permittivity, and pydefect 0.10.1 for the correction", "known_error": "This sort of defect wasn't checked systematically, but donors' levels deeper than 0.1 eV were 0.4 eV from measured ones on average, and anion vacancies' 0.6 eV; formation energies were 0.5 eV off for Schottky and Frenkel pairs, nearly all in halides, and a like calculation of neutral oxygen vacancies was 0.8 eV off."}, "notes": ["Charges from +3 to −1 were calculated, in a supercell of 60 atoms whose images lie 9.6 Å apart. There, at one mean-value k-point, away from Γ, VASP relaxed twelve defect structures with PBEsol, and then, with r²SCAN, the best at each charge that the defect held. A relaxation stops, often at its first step in the second functional, once it is predicted to gain under 4 meV more in the first or 8 meV in the second, and that gain is counted. One that runs out of steps may have up to 50 meV left. The size correction (after Kumagai and Oba) uses a static permittivity of 17.3 to 18.4 by axis.", "Each charge's spin was chosen at a k-point that splits degenerate levels, and in PBEsol unless another came close there, so a higher one may be the true one. Only its likeliest places were calculated, so a lower one may have been missed. Only the nearest neighbours are listed, so longer bonds may be left out.", "The remaining notes are on the crystal's structure and ground state.", "The gap in r²SCAN is typically 20 to 30% too narrow, by our tests."], "caution": "Some of these results are doubtful; see the notes after them.", "structure": {"cell": {"a": 9.466, "b": 11.902, "c": 5.842}, "sites": [["La", "4a", 0, 0.1034, 0], ["La", "8b", 0.1958, 0.3934, 0.0432], ["In", "4a", 0, 0.314, 0.5678], ["O", "4a", 0, 0.2823, 0.2256], ["O", "4a", 0, 0.4681, 0.734], ["O", "8b", 0.1594, 0.0135, 0.2732], ["O", "8b", 0.1595, 0.2365, 0.7569]], "relaxed_in": "r²SCAN", "starting_structure": "a calculated one from the Alexandria database"}, "values": {"stable_charges": null, "transition_levels": null, "formation_energy_with_fermi_level_at_valence_band_top_eV": null, "formation_energy_with_fermi_level_in_mid_gap_eV": null}, "ground_state": {"method": "r²SCAN", "program": "our DFT code", "energy_above_hull_meV_per_atom": 29, "magnetic_order": "none"}, "notes_on_the_results": {"notes": ["The band edges are HSE06's, by our DFT code, 4.3 eV apart. Aligned by the mean electrostatic potential, HSE06's valence-band top lies 0.68 eV below r²SCAN's, and its conduction-band bottom 0.30 eV above r²SCAN's, whose gap is 3.30 eV with the supercell's settings. Unless it is said below, a deep level stays put while those edges move, so its depth changes by that edge's shift.", "The defect's levels aren't settled, since at a charge of −1 the whole cell rearranged. Started from the same rearrangement, the perfect supercell gains nothing that matters in PBEsol, so the rearrangement is the defect's own, and reaches too far for this cell.", "The study goes on without counting those runs of the defect, so none of the numbers below is settled. As the Fermi level rises through the gap, the defect's charge goes from +3 to +1, then 0, then −1. (+3/+1) lies 2.64 eV above the valence-band top and 1.64 eV below the conduction-band bottom. It takes more than one electron at once (negative U), and there the charge +2 lies 0.35 eV higher with its electron self-trapped (and its self-interaction taken out). (+1/0) lies 3.34 eV above the valence-band top and 0.94 eV below the conduction-band bottom. (0/−1) lies 3.80 eV above the valence-band top and 0.48 eV below the conduction-band bottom.", "At a charge of +3, it has 6 O at 2.19 to 2.67 Å. At a charge of +1, it has 3 O at 2.11 to 2.17 Å, and one O atom has moved 1.1 Å off its site. At a charge of 0, with one unpaired electron and 39% of the atoms' spin on one In, it has 3 O at 2.10 to 2.20 Å, and one O atom has moved 1.0 Å off its site. At a charge of −1, it has 3 O at 2.14 to 2.32 Å, and 2 O atoms have moved 0.7 to 0.8 Å away from it.", "Formation energy, not settled: 1.61 eV with the Fermi level in mid-gap (−4.81 eV at the valence-band top and 3.33 eV at the conduction-band bottom), under the conditions of growth that favour the defect most, with a chemical potential, counted from the element at 0 K, of 0.00 eV for In, in equilibrium with elemental In. Under the conditions that favour it least, it costs 3.13 eV more. Where the energy is below zero, the defect would form until it had moved the Fermi level. These energies put the crystal 29 meV per atom above its competing phases of other formulas, which is within the functional's error, so it is taken as level with them, which narrows the chemical potentials' range or fixes them.", "At a charge of +2 the defect can capture a hole from the valence-band top, which frees 2.99 eV. Its luminescence isn't settled, since its levels aren't, so these numbers are only for information. The atoms then move, by 5.3 amu^½ Å in mass-weighted distance, and give 1.21 eV to phonons, so the emission peaks at 1.78 eV. Of that relaxation, 0.34 eV is the correction for the cell's size, mostly for the ions' polarisation beyond it. The motion and its forces are only those within the cell. By the forces that set off that motion, the phonons' mean energy is 45 meV, and so the Huang–Rhys factor is 27. That makes the band 0.55 eV wide at half its height in the cold, and 0.66 eV at 300 K. The two states' parabolas cross 0.65 eV up, which is the classical barrier to capture without light. Any error in HSE06's gap passes into these energies. This capture is at the level (+3/+2), 2.99 eV above the valence-band top and 1.29 eV below the conduction-band bottom. That isn't among the levels above, since the state at a charge of +2 misses being stable by 0.35 eV where it comes nearest. In that state the electron traps itself. 36% of its orbital is on one In, with 30% in all on three O nearby. The In's 5 bonds to O, of 2.01 to 2.39 Å, lengthen by between 0.05 and 0.23 Å. The In moves 0.30 Å relative to those neighbours.", "At a charge of −1 at least one starting structure didn't settle, or rearranged the whole cell, and is left out.", "These further numbers aren't settled. Another state at a charge of −1 isn't counted, since the whole cell rearranged. If it is counted, then by r²SCAN's own states, at +3, +2, +1, 0 and −1, without the trapped one, (+1/−1) lies 0.94 eV below the conduction-band bottom."]}, "run_times": {"this_property": ["Our DFT code, r²SCAN single point (20 atoms, 32 k-points): 20 s on 4 vCPUs (Intel Xeon Platinum 8488C).", "Our DFT code, HSE06 single point with band energies (20 atoms, 16 k-points, bands at 2 k-points): 47 s on 16 vCPUs (AMD EPYC 9R45).", "Our DFT code, r²SCAN single point with band energies (20 atoms, 54 k-points, bands at 4 k-points): 64 s on 4 vCPUs (AMD EPYC 7R43).", "Our DFT code, r²SCAN DFPT Γ-point phonons, permittivity and Born charges with their ground state (20 atoms, 32 k-points, further k-points of its own for the field's response): 1.7 min on 16 vCPUs (AMD EPYC).", "pydefect, finite-size charge corrections, 23 runs: 2 to 5 s each on 4 vCPUs, summing to 72 s.", "Its runs, timed or not, include those on the perfect crystal, and any on an element, but not those behind its hull of competing phases."]}}